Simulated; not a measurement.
{"formula": "Sr6PS4", "space_group": "Cmcm", "property": "relaxed structure and formation energy", "method": {"name": "r²SCAN+rVV10", "program": "dft", "known_error": "On compounds with a large volume per atom in our tests, it missed measured formation enthalpies by 0.06 eV per atom and volumes by 1.7% on average. Its competing phases and elements may have used any of our builds. Put on one zero, their energies agreed within 0.13 meV per atom in nine of ten, but about one magnetic run in fifty ended in another state."}, "notes": ["A learned potential took the relaxation's first steps, and DFT finished it. No distortion of lower symmetry was looked for, except any that an order of spins or orbitals brings, so the crystal may be unstable against one.", "The hull is built from a list of measured and predicted phases of these elements, in the same method. Most of those were relaxed by a learned potential and then loosely by DFT, which in a few left the potential's cell as it was.", "A label such as Sr1 counts that element's sites, in the structure's order.", "Our list of phases has no other structure of this formula, so none was compared.", "r²SCAN+rVV10 can give a metal moments that are too large, or that the real one lacks, and can choose the wrong order."], "caution": "Some of these results are doubtful; see the notes after them.", "structure": {"cell": {"a": 4.266, "b": 13.935, "c": 21.452}, "sites": [["Sr", "4a", 0, 0, 0], ["Sr", "4c", 0, 0.1816, 0.25], ["Sr", "8f", 0, 0.2739, 0.5855], ["Sr", "8f", 0, 0.4527, 0.1682], ["P", "4c", 0, 0.8412, 0.25], ["S", "8f", 0, 0.092, 0.1238], ["S", "8f", 0, 0.362, 0.043]], "relaxed_in": "r²SCAN+rVV10", "before_relaxation": {"source": "a calculated one from the Alexandria database", "space_group": "Cmcm", "cell": {"a": 4.289, "b": 14.045, "c": 21.662}, "sites": [["Sr", "4a", 0, 0, 0], ["Sr", "4c", 0, 0.185, 0.25], ["Sr", "8f", 0, 0.2746, 0.5844], ["Sr", "8f", 0, 0.4531, 0.1676], ["P", "4c", 0, 0.8429, 0.25], ["S", "8f", 0, 0.0928, 0.1243], ["S", "8f", 0, 0.3622, 0.0433]]}}, "values": {"formation_energy_eV_per_atom": -2.054, "energy_above_hull_meV_per_atom": 52, "cohesive_energy_eV_per_atom": 4.56, "band_gap_eV": 0.0, "states_at_fermi_level_per_eV_per_atom": 0.03, "unenhanced_sommerfeld_coefficient_mJ_per_K2_per_mol_of_atoms": 0.06, "density_g_per_cm3": 3.57, "volume_Å3_per_atom": 28.98, "magnetic_order": "ferromagnetic", "kind_of_order_is_decided_in_this_method": false, "net_moment_μB_per_formula_unit": 0.99, "dimensions_of_bonding": 3, "is_polar": false, "nearest_neighbours_Å": {"Sr–S": 2.95, "Sr–P": 3.08}, "neighbours": {"Sr1": "6 S (2 at 2.95 and 4 at 3.02 Å) [SrS₆ octahedron]", "Sr2": "2 S at 2.98 Å and 2 P at 3.08 Å [SrS₂P₂, with angles of 88, 108 and 130°]", "Sr3": "5 S (2 at 2.95, 2 at 2.99 and 1 at 3.02 Å) and 1 P at 3.88 Å [SrS₅P octahedron, uneven bonds]", "Sr4": "3 S (1 at 2.97 and 2 at 3.04 Å) and 2 P at 3.17 Å [SrS₃P₂ square pyramid]", "P": "8 Sr (2 at 3.08, 4 at 3.17 and 2 at 3.88 Å)", "S1 and S2": "6 Sr at 2.95 to 3.04 Å"}, "shortest_distances_of_other_pairs_Å": {"Sr–Sr": 3.51}, "lowest_mixture_of_other_formulas": [{"formula": "SrS", "space_group": "Fm-3m", "share_of_atoms": 0.727, "formation_energy_eV_per_atom": -2.489, "structure_is_from": "the Materials Project"}, {"formula": "Sr5P3", "space_group": "P6_3/mcm", "share_of_atoms": 0.242, "formation_energy_eV_per_atom": -1.217, "structure_is_by_analogy": true}, {"formula": "Sr", "share_of_atoms": 0.03}], "energy_above_that_mixture_meV_per_atom": 52}, "notes_on_the_results": {"notes": ["The states at the Fermi level are averaged over about 0.1 eV. Its bands overlap so little that this average may be what gives it most of them, so they and the Sommerfeld coefficient are only rough.", "Through its 0 to 2 P and 2 to 6 S, each Sr shares edges with 6 to 12 Sr, and corners with 6 to 12 Sr (Sr–S/P–Sr 88 to 180°).", "The formation energy is relative to fcc Sr (ferromagnetic in r²SCAN+rVV10, unlike the real metal; the moments lower that metal by about 8 meV per Sr atom), black P (measured enthalpies usually start from red P or else from white P, which lies higher) and orthorhombic S₈.", "The magnetic order is undecided, since a rougher run with opposed spins, which are slight within the atomic spheres, ended near or below parallel spins and wasn't followed up.", "Any gap is under 0.05 eV, as the valence and conduction bands touch or nearly do.", "Its bands, in r²SCAN+rVV10, touch or overlap only slightly, and that functional can close a real gap."]}, "run_times": {"relaxation_and_ground_state": ["The learned potential PET-MAD, first guess at the structure, which DFT may not use (22 atoms): 10 s on 4 vCPUs (Intel Xeon).", "r²SCAN+rVV10 single point, 14 runs: from 9 s (22 atoms, 24 k-points, spin-polarised) to 42 s (44 atoms, 48 k-points, spin-polarised, light settings) on 16 vCPUs, summing to 5.3 min.", "r²SCAN+rVV10 relaxation, 2 runs (22 atoms, 96 k-points): 22 s (5 steps) and 47 s (spin-polarised, 6 steps) on 16 vCPUs (AMD EPYC).", "r²SCAN+rVV10 single point with band energies, 4 runs (22 atoms, 160 k-points, spin-polarised): from 33 s (bands at 23 k-points) to 66 s (bands at 22 k-points) on 16 vCPUs, summing to 3.7 min.", "Together these used 2.7 vCPU-hours."]}}